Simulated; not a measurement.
{"formula": "Li3USn2Te6", "space_group": "C2/m", "property": "electric field gradients and quadrupole couplings", "method": {"name": "r²SCAN+rVV10", "program": "dft", "known_error": "In our tests on 74 crystals, none a known magnet or with a U, 83 quadrupole couplings lay typically 10% from the measured ones, but small ones can be far off, and in four salts with nearly degenerate d orbitals Fe's Mössbauer splittings were mostly 1.6 to 3 times too large."}, "notes": ["The gradients are for atoms at rest. Vzz is the tensor's principal value of largest size. A coupling is the size of eQVzz/h, for the isotope's tabulated quadrupole moment Q (Stone, IAEA, INDC(NDS)-0833, 2021). A site's number counts its element's sites in the structure's order.", "Spin–orbit coupling is left out, which can move the gradients at and beside U, Sn and Te. In our tests it moved some heavy elements' by next to nothing, and Bi's in Bi₂Se₃ by over half.", "The gradients are those of the magnetic state, whose order, uneven filling of the orbitals or slight distortion can give a site a gradient or an asymmetry that the structure's symmetry forbids. Where it makes a site's atoms differ, the largest is given. An NQR line leaves out the hyperfine field of that order, which would split it.", "The remaining notes are on the crystal's structure and ground state.", "A partly filled 5f shell has several states in r²SCAN, and a calculation can end in one that is up to 0.1 eV per atom above the lowest, with another gap and another ranking of the magnetic orders.", "The ground state's moments on uranium are the spins alone, without the orbital moments that spin–orbit coupling brings. The real moments on uranium, and their order, may be quite different, or they may vanish.", "The ground state's band edges weren't searched for again with spin–orbit coupling, so its gap with that may be too wide. The ground state's two gaps alone don't show whether spin–orbit coupling has inverted the bands.", "r²SCAN+rVV10 can choose the wrong magnetic order, or give one to a crystal that really has none."], "caution": "The crystal's structure or ground state is in some doubt; see the notes after the results.", "structure": {"cell": {"a": 7.632, "b": 13.254, "c": 7.307, "beta": 110.32}, "sites": [["Li", "2a", 0, 0, 0], ["Li", "4g", 0, 0.3305, 0], ["U", "2d", 0, 0.5, 0.5], ["Sn", "4h", 0, 0.1667, 0.5], ["Te", "4i", 0.2623, 0, 0.7529], ["Te", "8j", 0.2456, 0.3392, 0.7568]], "relaxed_in": "r²SCAN+rVV10", "starting_structure": "a calculated one from the Alexandria database"}, "values": {"sites": {"Li1": {"Vzz_1e21_V_per_m2": 0.039, "asymmetry": 0.27, "Vzz_axis": "towards a neighbouring Te", "isotope": "7Li", "quadrupole_coupling_size_MHz": 0.038, "highest_NQR_line_MHz": 0.019}, "Li2": {"Vzz_1e21_V_per_m2": -0.023, "asymmetry": 0.52, "Vzz_axis": "towards a neighbouring Te", "isotope": "7Li", "quadrupole_coupling_size_MHz": 0.023, "highest_NQR_line_MHz": 0.012}, "U": {"Vzz_1e21_V_per_m2": null}, "Sn": {"Vzz_1e21_V_per_m2": -0.87, "asymmetry": 0.58}, "Te1": {"Vzz_1e21_V_per_m2": -15.6, "asymmetry": 0.1}, "Te2": {"Vzz_1e21_V_per_m2": -14.3, "asymmetry": 0.44}}}, "ground_state": {"method": "r²SCAN+rVV10", "program": "dft", "energy_above_hull_meV_per_atom": 45, "magnetic_order": "antiferromagnetic"}, "notes_on_the_results": {"notes": ["In 10²¹ V/m², Vzz comes out as +2.13 (asymmetry 0.79) at U. That isn't given as a value, since the f shell may be partly filled, and this calculation can't be relied on for which of its orbitals are filled.", "The remaining notes are on the crystal's structure and ground state.", "In r²SCAN+rVV10, a gap as narrow as this crystal's is often half the real one, or less."]}, "run_times": {"this_property": ["r²SCAN+rVV10 single point with electric field gradients (24 atoms, 140 k-points, spin-polarised): 4.4 min on 16 vCPUs (Intel Xeon)."]}}